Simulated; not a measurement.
{"formula": "V3Au2", "space_group": "I4/mmm", "property": "dilute substitutional solute", "of": {"solute": "Cr"}, "method": {"name": "r²SCAN supercell, relaxed in a fixed cell and corrected for its strain", "program": "dft", "known_error": "In pure non-magnetic metals, plain r²SCAN missed 22 measured heats of solution by 0.13 eV on average and up to 0.5, 32 changes of volume by 0.6 Å³ and up to 3.8, with transition metals' the worst, and 18 bindings with a vacancy by 0.07 eV and up to 0.2, and all three heats at saturation were 0.3 to 0.7 eV too high; no compound was checked; no magnet was checked in this functional."}, "notes": ["One atom of Cr took the place of one of Au or V in an antiferromagnetic supercell of 60 atoms that repeats every 9.8 Å, and the atoms were relaxed in the fixed cell. Each of three unlike sites was calculated.", "An element's sites are numbered in the order in which the structure lists them.", "The values leave out spin–orbit coupling.", "The remaining notes are on the crystal's structure and ground state.", "r²SCAN can give a metal moments that are too large, or that the real one lacks, and can choose the wrong order."], "values": {"replaces": "Au", "heat_of_solution_from_its_element_eV": 0.48, "chemical_potential_of_the_replaced_atom_for_that_heat_from_its_element_eV": -0.21, "heat_of_solution_at_saturation_eV": 0.57, "change_of_volume_Å3_per_solute_atom": -1.6, "solute_moment_μB": 3.6}, "structure": {"cell": {"a": 3.114, "c": 15.664}, "sites": [["V", "2a", 0, 0, 0], ["V", "4e", 0, 0, 0.4126], ["Au", "4e", 0, 0, 0.1897]], "relaxed_in": "r²SCAN", "starting_structure": "a calculated one from the Open Quantum Materials Database"}, "ground_state": {"method": "r²SCAN", "program": "dft", "energy_above_hull_meV_per_atom": 16, "magnetic_order": "antiferromagnetic"}, "notes_on_the_results": {"notes": ["Its heat of solution on Au is 0.48 eV, counted from antiferromagnetic bcc Cr (space group Im-3m). That is for the growth of the host that favours the solute most, with a chemical potential, counted from the element at 0 K, of −0.21 eV for Au, in equilibrium with solid VAu₂ from the Materials Project and solid V₃Au from the Materials Project. The heat would be 0.51 eV on V2 and 0.61 eV on V1, in the growth that favours each. At saturation the heat on Au is 0.57 eV, with chemical potentials, counted from the elements at 0 K, of −0.09 eV for Cr and −0.21 eV for Au, in equilibrium with solid VAu₂ from the Materials Project, solid V₃Au from the Materials Project and solid CrAu (structure by analogy). That heat depends on how stable solid CrAu really is, for which only a predicted structure was used. The higher the heat at saturation, the less dissolves. r²SCAN puts the magnetic metal Cr too low in energy beside many of its compounds, so a heat that is counted from it may be some tenths of an eV too high, above all where the solute loses its moment.", "With the Cr on Au, relaxing moves the nearest atoms: 5 V by 0.01 Å outwards on average; 8 Au by 0.05 Å inwards on average. The Cr ends 0.06 Å off the site, and as nearest neighbours has 5 V at 2.75 to 3.03 Å and 8 Au at 2.84 to 3.05 Å. By the cell's stress and the host's bulk modulus, each atom of Cr would shrink the crystal by 1.6 Å³, or 11% of a mean atom's volume. The Cr has a moment of 3.59 μB. A real solute's may fluctuate or be screened, which this calculation can't show, and its size and heat depend on it. The cell has a net moment of 4.23 μB, along the solute's.", "On V2 the Cr would change the volume by +0.3 Å³, has a moment of 2.90 μB, and has 9 V at 2.61 to 3.12 Å and 4 Au at 2.73 Å. On V1 it would change the volume by −4.0 Å³, has next to no moment, and has 8 V at 2.56 Å and 2 Au at 2.99 Å.", "No site between the atoms was calculated. Each cell was relaxed again after the Cr had been pushed 0.3 Å off its place, so that no symmetry could hold it. That gained no more than 0.02 eV. A lower form may still have been missed. Zero-point motion and the entropy of vibrations are left out."]}, "run_times": {"this_property": ["Choice of a supercell: 6 s on 16 vCPUs (Intel Xeon).", "r²SCAN single point, 12 runs (spin-polarised): from 1.9 min (60 atoms, 24 k-points) to 16 min (60 atoms, 175 k-points) on 16 vCPUs (Intel Xeon), summing to 66 min.", "r²SCAN relaxation in a fixed cell, 9 runs (60 atoms, 24 k-points, spin-polarised): from 2.6 min (3 steps) to 10 min (5 steps) on 16 vCPUs (Intel Xeon), summing to 41 min.", "Together these used 29 vCPU-hours.", "Its runs, timed or not, include those on the perfect crystal, but not any shared ones behind its elements' energies and its competing phases."]}}